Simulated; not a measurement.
{"material": "amorphous Si₇₁Sr₁₉La₁₀ oxynitride with 63% N", "nominal_atomic_percent": {"La": 4.28, "N": 36.06, "O": 21.18, "Si": 30.36, "Sr": 8.13}, "how_its_cells_were_made": "The learned potential PET-MAD-S 1.6 cooled 6 melts of about 99 atoms (starting temperature 3700 to 4300 K) at 82 to 95 K/ps, with its pressure corrected to DFT's, to 45% of their starting temperature, and then to 300 K in a few ps. VASP, in r²SCAN+rVV10 without spin, then relaxed each glass's atoms and volume at 0 K. Springs kept the hot anions from pairing. So fast a quench leaves more disorder than a real glass has, and the composition may really crystallise or unmix.", "cell": "Number 6 of 6. One cell's values scatter about the glass's.", "atoms_in_the_cell": {"La": 4, "N": 36, "O": 21, "Si": 30, "Sr": 9}, "structure": {"method": "A learned potential's quench, last relaxed in r²SCAN+rVV10 by our DFT code.", "cubic_cell_side_angstrom": 11.026, "positions_angstrom": {"La": [[4.31, 7.3, 7.56], [8.45, 7.39, 1.34], [0.6, 5.51, 3.11], [4.41, 9.16, 2.02]], "N": [[2.12, 5.17, 4.97], [4.78, 5.87, 4.16], [3.33, 4.88, 1.93], [5.78, 9.47, 6.09], [9.35, 2.27, 5.68], [1.05, 6.22, 9.0], [10.54, 10.22, 1.71], [7.12, 8.58, 8.02], [8.47, 4.6, 6.88], [0.88, 9.68, 4.25], [9.97, 4.71, 10.24], [3.6, 2.09, 1.6], [2.49, 3.95, 10.16], [10.38, 1.19, 7.78], [8.96, 9.98, 3.92], [10.09, 7.7, 3.31], [2.71, 7.72, 5.84], [8.1, 10.78, 7.33], [5.77, 3.81, 6.24], [10.31, 7.39, 10.85], [5.89, 10.52, 3.5], [5.55, 0.12, 8.58], [7.45, 2.23, 7.98], [8.33, 4.88, 1.57], [0.81, 3.47, 6.89], [2.73, 7.54, 3.3], [5.7, 4.26, 2.1], [6.19, 6.56, 6.3], [7.57, 0.86, 10.5], [7.47, 4.62, 4.32], [8.62, 7.8, 5.92], [1.09, 3.38, 1.67], [7.44, 9.81, 1.43], [8.8, 9.46, 10.0], [3.28, 10.33, 4.62], [10.25, 8.62, 8.16]], "O": [[5.16, 1.06, 5.71], [5.26, 6.95, 1.46], [4.54, 2.87, 3.93], [1.07, 0.96, 5.71], [9.56, 2.46, 0.65], [3.71, 6.23, 9.58], [2.97, 4.88, 7.55], [1.5, 1.16, 3.18], [2.21, 9.6, 1.34], [5.53, 2.41, 9.99], [7.59, 2.41, 2.71], [4.58, 10.25, 10.99], [6.57, 4.78, 8.74], [1.19, 5.8, 0.63], [3.62, 9.08, 8.82], [10.16, 4.66, 4.61], [1.27, 0.94, 0.58], [7.34, 8.15, 3.48], [3.27, 2.8, 6.08], [2.85, 0.44, 9.14], [0.61, 9.75, 10.27]], "Si": [[1.94, 1.91, 1.76], [7.0, 8.01, 6.33], [0.91, 10.38, 0.81], [4.14, 10.51, 9.45], [8.04, 10.47, 0.04], [10.35, 8.75, 9.87], [6.47, 10.18, 7.52], [7.32, 3.99, 2.72], [4.79, 5.74, 2.43], [9.26, 3.99, 0.51], [2.12, 4.38, 0.75], [1.74, 0.16, 4.44], [8.71, 9.4, 8.19], [2.44, 5.27, 9.09], [7.4, 9.84, 3.12], [2.21, 4.07, 6.25], [5.04, 10.6, 4.97], [3.17, 6.48, 4.62], [7.07, 3.85, 7.49], [4.19, 3.39, 2.44], [8.77, 1.36, 7.2], [0.06, 5.97, 10.36], [2.35, 8.74, 4.49], [4.79, 2.64, 5.48], [6.61, 1.42, 9.27], [8.86, 4.02, 5.36], [10.52, 9.42, 3.18], [8.81, 8.23, 4.36], [6.11, 5.27, 5.22], [10.99, 2.1, 6.46]], "Sr": [[0.18, 2.42, 9.81], [8.35, 6.29, 8.55], [5.27, 4.69, 10.64], [9.77, 1.51, 2.92], [2.42, 7.89, 10.7], [3.71, 2.45, 8.49], [1.2, 10.28, 7.71], [11.02, 6.35, 6.58], [5.94, 1.23, 1.33]]}}, "density": {"method": "The volume that VASP's r²SCAN+rVV10 gave after the learned potential's quench.", "known_error": "It was 4% from the measured density (root mean square) in 45 oxide glasses and dense films.", "g_per_cm3": 3.75}, "thermal_conductivity": {"method": "Calculated by the harmonic theory of Allen and Feldman, in r²SCAN+rVV10 without spin, by our plane-wave PAW DFT code. That relaxed the cell's atoms again at its volume, to 0.003 eV/Å, and found its force constants by perturbation theory, at 500 eV and Γ. They were interpolated to 4×4×4 wavevectors, with the long-ranged forces of the Born charges. A mode's diffusivity sums its couplings to the others by the heat flux, and we gave that sum's delta function a Gaussian's standard deviation of 1.4 meV, which is four spacings of the lower half of the modes. The modes have Bose–Einstein statistics, and the structure is frozen at every temperature. Anharmonicity, the long free paths of sound waves, any electrons' heat and a film's interfaces are left out.", "known_error": "It usually reads low, and it failed its check on films. For about 55 bulk oxide glasses at room temperature, it gave a median 0.8 of the measured value, and 0.65 to 1.1 for eight in ten. About a quarter of those were measured as diffusivities, which we multiplied by our own heat capacities. For 19 oxide and nitride films the median was 0.8 too, but that range was 0.5 to 1.6, and it predicted the changes between one laboratory's films no better than assuming none. In–Zn and In–Ga–Zn oxides read 0.45 to 0.75, and no oxide of Hf or Zr could be checked. Other temperatures are nearly unchecked, and the cold values can be much lower still, as Si₃N₄'s was at 100 K.", "at_300_k_w_per_m_k": 0.793, "along_x_y_and_z_at_300_k_w_per_m_k": [0.831, 0.825, 0.725], "by_temperature_w_per_m_k": {"100 K": 0.356, "150 K": 0.519, "200 K": 0.639, "250 K": 0.728, "300 K": 0.793, "400 K": 0.881, "500 K": 0.934, "600 K": 0.968}}, "dielectric_response": {"method": "Perturbation theory in r²SCAN+rVV10 by our DFT code, on a shifted 2×2×2 mesh, with the ions' part from the harmonic modes at Γ. One soft mode can dominate that part in a cell.", "known_error": "These weren't themselves checked against measurements. In 356 oxide cells both constants were a median 2% above those of a method in VASP, whose static constant erred by about 25% against measured oxides. That one was 1.6 to 1.8 times too high for five of nine films with much La or Zr, and only 0.4 to 0.6 of the four highest measured constants, those of Nb₂O₅, SrTa₂O₆, LaLuO₃ and a bismuth borate.", "electronic_dielectric_constant": 3.74, "static_dielectric_constant": 11.0, "mean_born_charges_e": {"La": 3.94, "N": -2.39, "O": -2.12, "Si": 3.06, "Sr": 2.55}}, "run_times": ["r²SCAN+rVV10 relaxation, perturbation theory with a field and Allen–Feldman sums in our DFT code (100 atoms): 398 s on 16 vCPUs (AMD EPYC)."]}